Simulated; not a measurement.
{"formula": "Ba2BiAlS5", "space_group": "Pnma", "property": "effective masses", "method": {"name": "r²SCAN+rVV10 without spin–orbit coupling or phonons, as the bare bands' conductivity masses, averaged over each edge's carriers at 300 K", "program": "The DFT code and BoltzTraP2 26.3.1"}, "notes": ["A carrier's mass is the harmonic mean over directions.", "The distance to the next band is the least at one k-point, among the states within 0.1 eV of the edge.", "Spin–orbit coupling on its heavy atoms can change the masses markedly.", "Spin–orbit coupling splits a degenerate valence top, and can make the holes' density-of-states mass lighter.", "Coordinates of k are in the reciprocal axes of the conventional cell.", "The remaining notes are on the crystal's structure and ground state.", "Without spin–orbit coupling, the gap in r²SCAN+rVV10 of a compound of Pb, Bi or Po can be far wider than the real one, as it is in PbTe and Bi₂Te₃.", "With spin–orbit coupling a gap in r²SCAN+rVV10 is usually too narrow, so it needn't be nearer the real one than the gap without."], "caution": "Some of these results are doubtful; see the notes after them.", "values": {"electron_mass_mₑ": 0.91, "electron_masses_by_direction_mₑ": {"along b": 0.52, "along c": 1.2, "along a": 1.9}, "electron_density_of_states_mass_mₑ": 1.6, "effective_density_of_conduction_states_at_300_K_per_cm3": 4.9e+19, "conduction_bottom_at": "near k = (0, 0, 0.31)", "distance_to_the_next_conduction_band_eV": 0.0, "hole_mass_mₑ": 3.3, "hole_masses_by_direction_mₑ": {"along a": 1.6, "along b": 5.4, "along c": 9.6}, "hole_density_of_states_mass_mₑ": 5.4, "effective_density_of_valence_states_at_300_K_per_cm3": 3.2e+20, "valence_top_at": "zone-boundary point k = (0, 0.5, 0.5)", "distance_to_the_next_valence_band_eV": 0.0}, "structure": {"cell": {"a": 12.151, "b": 8.916, "c": 8.901}, "sites": [["Ba", "8d", 0.1774, 0.0094, 0.114], ["Bi", "4c", 0.4842, 0.25, 0.9595], ["Al", "4c", 0.4054, 0.25, 0.3246], ["S", "4c", 0.0046, 0.25, 0.9695], ["S", "4c", 0.2265, 0.25, 0.3781], ["S", "4c", 0.2859, 0.25, 0.869], ["S", "8d", 0.0549, 0.5506, 0.6768]], "relaxed_in": "r²SCAN+rVV10", "starting_structure": "a guess, made by putting other elements into another crystal's structure, and relaxing or resizing it with learned potentials"}, "ground_state": {"method": "r²SCAN+rVV10", "program": "dft", "energy_above_hull_meV_per_atom": 0, "magnetic_order": "none"}, "notes_on_the_results": {"notes": ["Two bands meet at the valence top, to within 5 meV.", "The remaining notes are on the crystal's structure and ground state.", "The ground state's band edges weren't searched for again with spin–orbit coupling, so its gap with that may be too wide."], "on_the_method": {"known_error": "We have no test on bands as narrow as its holes', whose masses depend strongly on the functional, and whose real carriers often hop as small polarons."}}, "run_times": {"this_property": ["r²SCAN+rVV10 single point with band energies, 7 runs (36 atoms, 18 k-points): from 8 s (bands at 2 k-points) to 2.3 min (bands at 320 k-points) on 16 vCPUs (AMD EPYC), summing to 8.1 min.", "BoltzTraP2, band interpolation and Boltzmann transport (36 atoms, 16 bands, 489 irreducible k-points): 9 s on 4 vCPUs (AMD EPYC).", "Together these used 2.2 vCPU-hours."]}}